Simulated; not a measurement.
{"formula": "Cu2ZnGeS4", "space_group": "I-4", "property": "the gap and the moments in a hybrid functional", "method": {"name": "a hybrid functional, starting from the crystal as relaxed in r²SCAN", "program": "dft", "settings": {"hybrid": "B3LYP"}, "run_in": "B3LYP", "as_run": ["The DFT code calculated the crystal as relaxed in r²SCAN, with no atom moved, in B3LYP, which has 20% exact exchange at every range, with parameters fitted to molecules."], "in_general": "Bands and any moments are made self-consistent in the hybrid from the ground state's magnetic order, with atoms held and without spin–orbit coupling. The less a crystal screens, the more exact exchange it needs. In our tests against 125 nonmagnetic solids' measured gaps, HSE06 was mostly nearer where PBE0 gave under 5 eV, which averaged 0.5 too wide. PBE0 was nearer above. Beyond 6.5 eV both fell short. The DFT code gives the levels and the moments, and our own scripts find the band edges among them."}, "notes": ["The DFT code calculated the crystal as relaxed in r²SCAN, with no atom moved, in B3LYP, which has 20% exact exchange at every range, with parameters fitted to molecules."], "structure": {"cell": {"a": 5.308, "c": 10.526}, "sites": [["Cu", "2a", 0, 0, 0], ["Cu", "2c", 0, 0.5, 0.25], ["Zn", "2b", 0, 0, 0.5], ["Ge", "2d", 0, 0.5, 0.75], ["S", "8g", 0.2423, 0.2501, 0.8729]], "relaxed_in": "r²SCAN", "starting_structure": "a calculated one from the Materials Cloud three-dimensional crystals database, as copied in the data set Massive Atomic Diversity"}, "values": {"band_gap_by_B3LYP_in_eV": 2.16}, "notes_on_the_results": {"notes": ["Band gap (B3LYP): 2.16 eV, direct, at Γ. r²SCAN's own gap is 1.02 eV, and direct."]}, "run_times": {"this_calculation": ["B3LYP single point with band energies (8 atoms, 5×5×5 k-mesh, bands at 3 k-points): 41 s on 16 vCPUs (AMD EPYC)."]}}